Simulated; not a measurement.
{"formula": "W2OF8", "space_group": "P1", "property": "electric field gradients and quadrupole couplings", "method": {"name": "r²SCAN+U+rVV10 (U = 3 eV on W)", "program": "dft", "known_error": "In our tests on 74 crystals, none a known magnet or with a U, 83 quadrupole couplings lay typically 10% from the measured ones, but small ones can be far off, and in four salts with nearly degenerate d orbitals Fe's Mössbauer splittings were mostly 1.6 to 3 times too large."}, "notes": ["The gradients are for atoms at rest. Vzz is the tensor's principal value of largest size. A coupling is the size of eQVzz/h, for the isotope's tabulated quadrupole moment Q (Stone, IAEA, INDC(NDS)-0833, 2021). A site's number counts its element's sites in the structure's order.", "Spin–orbit coupling is left out, which can move the gradients at and beside W. In our tests it moved some heavy elements' by next to nothing, and Bi's in Bi₂Se₃ by over half.", "We haven't compared a gradient at W1 and W2 with measurement, so the known error doesn't cover it.", "The gradients are those of the magnetic state, whose order, uneven filling of the orbitals or slight distortion can give a site a gradient or an asymmetry that the structure's symmetry forbids. Where it makes a site's atoms differ, the largest is given. An NQR line leaves out the hyperfine field of that order, which would split it.", "The remaining notes are on the crystal's structure and ground state.", "The magnetic orders were compared without spin–orbit coupling, which is strong on W, and can change which is lowest.", "r²SCAN+U+rVV10 can choose the wrong magnetic order, or give one to a crystal that really has none.", "A U can give moments to a compound with one d electron that really has none, as it does the metal SrVO₃, and VO₂, whose ions really pair.", "With a U, an order of the d orbitals can distort a crystal far more than it really does."], "caution": "Some of these results are doubtful; see the notes after them.", "structure": {"cell": {"a": 4.843, "b": 4.854, "c": 6.525, "alpha": 85.09, "beta": 75.59, "gamma": 78.18}, "sites": [["W", "1a", 0, 0, 0], ["W", "1a", 0.113, 0.2393, 0.4952], ["O", "1a", 0.0647, 0.1158, 0.246], ["F", "1a", 0.1458, 0.3239, 0.7977], ["F", "1a", 0.2619, 0.5498, 0.3574], ["F", "1a", 0.3735, 0.8125, 0.9046], ["F", "1a", 0.4723, 0.0183, 0.4853], ["F", "1a", 0.6403, 0.2225, 0.0102], ["F", "1a", 0.7435, 0.4374, 0.5867], ["F", "1a", 0.8294, 0.7021, 0.1372], ["F", "1a", 0.9657, 0.9174, 0.6973]], "relaxed_in": "r²SCAN+U+rVV10 (U = 3 eV on W)", "starting_structure": "a calculated one from the Alexandria database"}, "values": {"sites": {"W1": {"Vzz_1e21_V_per_m2": 10.5, "asymmetry": 0.46}, "W2": {"Vzz_1e21_V_per_m2": 9.58, "asymmetry": 0.6}, "O": {"Vzz_1e21_V_per_m2": 5.51, "asymmetry": 0.65, "Vzz_axis": "towards a neighbouring W", "isotope": "17O", "quadrupole_coupling_size_MHz": 3.41, "highest_NQR_line_MHz": 0.957}, "F1": {"Vzz_1e21_V_per_m2": 8.73, "asymmetry": 0.79}, "F2": {"Vzz_1e21_V_per_m2": 9.77, "asymmetry": 0.82}, "F3": {"Vzz_1e21_V_per_m2": 5.53, "asymmetry": 0.23}, "F4": {"Vzz_1e21_V_per_m2": 5.45, "asymmetry": 0.16}, "F5": {"Vzz_1e21_V_per_m2": 5.89, "asymmetry": 0.09}, "F6": {"Vzz_1e21_V_per_m2": 5.16, "asymmetry": 0.35}, "F7": {"Vzz_1e21_V_per_m2": 9.7, "asymmetry": 0.76}, "F8": {"Vzz_1e21_V_per_m2": 8.7, "asymmetry": 0.74}}}, "ground_state": {"method": "r²SCAN+U+rVV10", "program": "dft", "energy_above_hull_meV_per_atom": 36, "magnetic_order": "antiferromagnetic"}, "notes_on_the_results": {"notes": ["By Löwdin's projections, O's p orbital along the axis of Vzz holds 1.54 electrons, and the two across it 1.67 each on average. These counts move charge from anions to cations, so they compare only between sites with like neighbours, and to about 0.03 electron. In our tests an imbalance of under 0.2 electron followed the gradient poorly.", "Where the asymmetry is near 1, Vzz's sign and axis say little.", "The remaining notes are on the crystal's structure and ground state.", "The crystal's relaxation began in space group Cm with 11 atoms in the primitive cell, and didn't keep that symmetry.", "The electrons with a U may settle in several states, and this is the lowest that a search found in this cell.", "The gap in r²SCAN+U+rVV10 may be too narrow, but a U on Mo or W can also open a gap in a crystal that is really a metal.", "A U works against bonds between atoms of Mo or W, and favours moments in their place: in our tests with r²SCAN, it removed the pairs of MoO₂'s measured structure, and took the real La₂Mo₂O₇ from 9 to 67 meV per atom above the hull. Here such atoms have moments and lie near enough to bond, so those moments, the structure and any gap may be false, and the crystal may seem more stable than it is."]}, "run_times": {"this_property": ["r²SCAN+U+rVV10 single point with electric field gradients (22 atoms, 144 k-points, spin-polarised): 2.3 min on 16 vCPUs (AMD EPYC).", "r²SCAN+U+rVV10 single point (22 atoms, 144 k-points, spin-polarised): 2.3 min on 16 vCPUs (AMD EPYC).", "Together these used 74 vCPU-minutes."]}}